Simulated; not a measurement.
{"formula": "Ca2CuIrO6", "space_group": "C2/m", "property": "altermagnetism and spin splitting", "method": {"name": "r²SCAN+U (U = 3 eV on Cu)", "program": "dft", "known_error": "Its classing of a given order agreed with a second analysis for all 137 antiferromagnets in our tests, so it is as sure as the calculated order and structure."}, "notes": ["These values belong to the calculated collinear order, which may well not be the real one, and another order would have others.", "In the calculated order, spins are opposed in half of the Cu–Ir pairs at 3.75 Å and in half at 4.19 Å. The real crystal's pattern can be another.", "The values leave out spin–orbit coupling.", "The remaining notes are on the crystal's structure and ground state.", "With spin–orbit coupling a gap in r²SCAN+U is usually too narrow, so it needn't be nearer the real one than the gap without.", "The magnetic orders were compared without spin–orbit coupling, which is strong on Ir, and can change which is lowest.", "r²SCAN+U can choose the wrong magnetic order, or give one to a crystal that really has none.", "Where Cu is beyond divalent, the gap and the moments can be false: r²SCAN with a U gave both to LaCuO₃, whose films are paramagnetic metals (Wang et al., arXiv:2504.07369, 2025)."], "caution": "The crystal's structure or ground state is in some doubt; see the notes after the results.", "structure": {"cell": {"a": 9.795, "b": 5.315, "c": 5.299, "beta": 121.13}, "sites": [["Ca", "4i", 0.2465, 0, 0.7196], ["Cu", "2a", 0, 0, 0], ["Ir", "2d", 0, 0.5, 0.5], ["O", "4i", 0.2847, 0, 0.1809], ["O", "8j", 0.0624, 0.2478, 0.3136]], "relaxed_in": "r²SCAN+U (U = 3 eV on Cu)", "starting_structure": "a calculated one from the Alexandria database"}, "values": {"is_altermagnet": false, "largest_spin_moment_within_a_sphere_μB": 1.09}, "ground_state": {"method": "r²SCAN+U", "program": "dft", "energy_above_hull_meV_per_atom": 29, "magnetic_order": "antiferromagnetic"}, "notes_on_the_results": {"notes": ["It isn't an altermagnet, since a translation takes one spin's atoms to the other's, which makes the two spins' bands the same at every k-point. None of the orders that were searched is one.", "The remaining notes are on the crystal's structure and ground state.", "The crystal lies 29 meV per atom above another structure of this formula, one from the Materials Project in space group P-1.", "In rougher runs, whose k-points may differ, another magnetic order lies only 2.9 meV per Cu or Ir atom above the one that is given, and has a gap in r²SCAN+U that is about 0.3 eV narrower.", "In its magnetic order, a distortion shifts atoms by up to 0.02 Å, which is averaged out in the structure that is given.", "The crystal has moments on Ir, which has no U, and in our tests on such compounds the gap in r²SCAN+U was typically a third of HSE06's."]}}